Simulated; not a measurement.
{"formula": "MnAu12Zn3", "space_group": "P-6m2", "property": "orbital make-up of the electronic states", "method": {"name": "r²SCAN, with Löwdin's projections of the states", "program": "our DFT code", "known_error": "In our tests on 61 crystals, our DFT code and VASP agreed within 0.05 eV on a centre and 1 point on a share nine times in ten, but another choice of orbitals often changes a share by 10 to 60% of itself, and typically moves a centre by 0.1 eV, or by 0.3 for an early metal's d and 0.7 for a metal's p."}, "notes": ["Our DFT code projects the states on free atoms' orbitals, made orthogonal by Löwdin's method, and our own script averages over energy, so counts and shares are approximate.", "A shell's centre is the mean energy of the middle 80% of its filled states, over all its element's atoms, and its marks are the means around their 10% and 90% points. Its count includes its share of the bonds, so a formally empty shell has one too.", "In our tests against measurement (in arXiv:1505.05245 and arXiv:2007.11150), r²SCAN put the d states of Zn and Cd 1.6 to 3.2 eV too high.", "Energies are from the Fermi level, and states are counted down to −12 eV, or −17 for Zn 3d. A shell may have gaps between its marks, so its centre is a mean and needn't be a level. Weight in a distant band can pull a mark far out, and the centre too.", "Densities of states are of both spins, and are converged to about 5%, except beside narrow peaks and in dips. Those at the Fermi level are averaged over about 0.1 eV, so beside a steep edge they take in its tail.", "These states are calculated without spin–orbit coupling, which would split Au 5d.", "The remaining notes are on the crystal's structure and ground state.", "r²SCAN can give a metal moments that are too large, or that the real one lacks, and can choose the wrong order."], "caution": "Some of these results are doubtful; see the notes after them.", "values": {"filled_shells": {"Mn 3d": {"electrons_per_atom": 5.4, "centre_eV": -3.85, "lower_mark_eV": -5.9, "upper_mark_eV": -2.4}, "Au 5d": {"electrons_per_atom": 9.8, "centre_eV": -4.77, "lower_mark_eV": -6.7, "upper_mark_eV": -2.8}, "Zn 3d": {"electrons_per_atom": 10.0, "centre_eV": -7.81, "lower_mark_eV": -8.1, "upper_mark_eV": -6.8}}, "states_at_the_fermi_level_per_eV_per_atom": 0.28, "mean_states_per_eV_per_atom_in_ranges_from_the_fermi_level": {"−1.5 to 0 eV": 0.26, "−0.3 to 0 eV": 0.3, "0 to 0.3 eV": 0.28, "0 to 1.5 eV": 0.34}, "shares_at_the_fermi_level_percent": {"Au 5d": 22, "Mn 3d": 5, "the rest": 72}, "states_at_the_fermi_level_per_eV_per_atom_of_its_element": {"Mn 3d": 0.24, "Au 5d": 0.081, "Zn 3d": 0.003}}, "structure": {"cell": {"a": 5.74, "c": 9.381}, "sites": [["Mn", "1a", 0, 0, 0], ["Au", "3j", 0.5024, 0.4976, 0], ["Au", "3k", 0.8305, 0.1695, 0.5], ["Au", "6n", 0.1668, 0.8332, 0.2508], ["Zn", "1d", "1/3", "2/3", 0.5], ["Zn", "2i", "2/3", "1/3", 0.2488]], "relaxed_in": "r²SCAN", "starting_structure": "a calculated one, made by putting other elements into a structure from the Materials Project or the Crystallography Open Database and relaxing it with the learned potential PET-OMat"}, "ground_state": {"method": "r²SCAN", "program": "our DFT code", "energy_above_hull_meV_per_atom": 29, "magnetic_order": "antiferromagnetic"}, "notes_on_the_results": {"notes": ["Within 1.5 eV of the Fermi level the density of states, per eV and atom and averaged over about 0.1 eV, is highest (0.40) at +1.00 eV. Within 1.5 eV of the Fermi level it is lowest (0.15) at −0.85 eV.", "The rest of the states lies in shells that aren't named, such as most elements' outer s, or in no orbital, as between the atoms. At the Fermi level it is so large that the named shells are a poor description. Most metals' empty p shells aren't projected on, so their neighbours' counts and shares take in part of that weight.", "The remaining notes are on the crystal's structure and ground state.", "A non-collinear magnetic order, of which none was calculated, is likely to be lower.", "In its magnetic order, a distortion strains the crystal by up to 0.2%, which is averaged out in the structure that is given."]}, "run_times": {"this_property": ["Our DFT code, r²SCAN single point with density of states (32 atoms, 96 k-points, 588-point k-mesh for the density of states, spin-polarised): 36 min on 16 vCPUs (Intel Xeon)."]}}